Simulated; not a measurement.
{"series": "Permittivity and gap: Ruddlesden–Popper A₄Hf₃O₁₀, as a (001) film at −2% biaxial strain", "what_changes": "A", "about": "These values are gathered from the members' own records, and the series may have further members that aren't given here. A pair of members is compared in the methods that have both. The methods disagree on it if two put it in opposite orders, each by more than any stated margin, and it's otherwise too close to tell if one is within that margin. Signs are counted likewise. A percentage is null where the mean size is within the margin. Agreement between methods doesn't show that they're right.", "quantities": [{"quantity": "1000 over the static permittivity normal to the film", "methods_and_checks": ["DFT in VASP at 0 K, in small ordered cells, from structures that the learned potential PET-MAD proposed. Each functional has its own relaxations. A ferroelectric cell's permittivity is that of one frozen domain. So a dopant or strain that makes it more polar can lower it here, and yet raise it at room temperature, by bringing the Curie point nearer. No such permittivity has a check against measurements. Of the checks against measurements that bear on such cells, r²SCAN+rVV10 passed 2 and missed 1, as the members' records say."], "members": [{"member": "Ba", "r²SCAN+rVV10": 36.8, "PBEsol": 34.9, "LDA": 37.1}, {"member": "Ca", "note": "Its own record lists a doubt.", "r²SCAN+rVV10": 37.9, "PBEsol": 32.1, "LDA": 30.6}, {"member": "Sr", "note": "Its own record lists a doubt.", "r²SCAN+rVV10": 54.4, "PBEsol": 50.4, "LDA": 53.5}], "agreement": {"margin": 0.6, "all methods": {"on_each_member's_sign": {"agree": 3, "disagree": 0}, "on_each_pair's_order": {"agree": 2, "disagree": 1}}, "PBEsol against r²SCAN+rVV10": {"on_each_member's_sign": {"agree": 3, "disagree": 0}, "on_each_pair's_order": {"agree": 2, "disagree": 1}, "mean_difference": -3.9, "mean_absolute_difference_as_percent_of_the_mean_size": 9.1, "mean_absolute_difference_in_changes_between_members_as_percent_of_their_mean_size": 22.2}, "LDA against r²SCAN+rVV10": {"on_each_member's_sign": {"agree": 3, "disagree": 0}, "on_each_pair's_order": {"agree": 2, "disagree": 1}, "mean_difference": -2.63, "mean_absolute_difference_as_percent_of_the_mean_size": 6.6, "mean_absolute_difference_in_changes_between_members_as_percent_of_their_mean_size": 43.2}}}, {"quantity": "1000 over the mean static permittivity", "methods_and_checks": ["DFT in VASP at 0 K, in small ordered cells, from structures that the learned potential PET-MAD proposed. Each functional has its own relaxations. A ferroelectric cell's permittivity is that of one frozen domain. So a dopant or strain that makes it more polar can lower it here, and yet raise it at room temperature, by bringing the Curie point nearer. No such permittivity has a check against measurements. Of the checks against measurements that bear on such cells, r²SCAN+rVV10 passed 2 and missed 1, as the members' records say."], "members": [{"member": "Ba", "r²SCAN+rVV10": 38.4, "PBEsol": 33.9, "LDA": 35.3}, {"member": "Ca", "note": "Its own record lists a doubt.", "r²SCAN+rVV10": 43.3, "PBEsol": 38.5, "LDA": 38.3}, {"member": "Sr", "note": "Its own record lists a doubt.", "r²SCAN+rVV10": 39.2, "PBEsol": 36.4, "LDA": 37.9}], "agreement": {"margin": 0.5, "all methods": {"on_each_member's_sign": {"agree": 3, "disagree": 0}, "on_each_pair's_order": {"agree": 2, "disagree": 0, "too_close_to_tell": 1}}, "PBEsol against r²SCAN+rVV10": {"on_each_member's_sign": {"agree": 3, "disagree": 0}, "on_each_pair's_order": {"agree": 3, "disagree": 0}, "mean_difference": -4.03, "mean_absolute_difference_as_percent_of_the_mean_size": 10.0, "mean_absolute_difference_in_changes_between_members_as_percent_of_their_mean_size": 40.8}, "LDA against r²SCAN+rVV10": {"on_each_member's_sign": {"agree": 3, "disagree": 0}, "on_each_pair's_order": {"agree": 2, "disagree": 0, "too_close_to_tell": 1}, "mean_difference": -3.13, "mean_absolute_difference_as_percent_of_the_mean_size": 7.8, "mean_absolute_difference_in_changes_between_members_as_percent_of_their_mean_size": 75.5}}}, {"quantity": "the permittivity between fields of ±1 MV/cm normal to the film", "methods_and_checks": ["DFT in VASP at 0 K, in small ordered cells, from structures that the learned potential PET-MAD proposed. Each functional has its own relaxations. For such cells it has no check against measurements."], "members": [{"member": "Ba", "r²SCAN+rVV10": 27.2, "PBEsol": 28.7, "LDA": 27.0}, {"member": "Ca", "note": "Its own record lists a doubt.", "r²SCAN+rVV10": 26.3, "PBEsol": 31.0, "LDA": 32.4}, {"member": "Sr", "note": "Its own record lists a doubt.", "r²SCAN+rVV10": 18.4, "PBEsol": 19.9, "LDA": 18.7}], "agreement": {"margin": 0.8, "all methods": {"on_each_member's_sign": {"agree": 3, "disagree": 0}, "on_each_pair's_order": {"agree": 2, "disagree": 1}}, "PBEsol against r²SCAN+rVV10": {"on_each_member's_sign": {"agree": 3, "disagree": 0}, "on_each_pair's_order": {"agree": 2, "disagree": 1}, "mean_difference": 2.57, "mean_absolute_difference_as_percent_of_the_mean_size": 10.7, "mean_absolute_difference_in_changes_between_members_as_percent_of_their_mean_size": 36.4}, "LDA against r²SCAN+rVV10": {"on_each_member's_sign": {"agree": 3, "disagree": 0}, "on_each_pair's_order": {"agree": 2, "disagree": 1}, "mean_difference": 2.07, "mean_absolute_difference_as_percent_of_the_mean_size": 9.2, "mean_absolute_difference_in_changes_between_members_as_percent_of_their_mean_size": 71.6}}}, {"quantity": "the gap, in eV", "methods_and_checks": ["DFT in VASP at 0 K, in small ordered cells, from structures that the learned potential PET-MAD proposed. Each functional has its own relaxations, but for the hybrids and any G₀W₀, which are on the r²SCAN+rVV10 structures. Of the checks against measurements that bear on such cells, HSE06 passed 1 and missed none, as the members' records say."], "members": [{"member": "Ba", "r²SCAN+rVV10": 4.12, "PBEsol": 3.74, "LDA": 3.67, "HSE06": 5.23, "dielectric-dependent hybrid": 5.67}, {"member": "Ca", "note": "Its own record lists a doubt.", "r²SCAN+rVV10": 5.08, "PBEsol": 4.47, "LDA": 4.44, "HSE06": 6.23, "dielectric-dependent hybrid": 6.82}, {"member": "Sr", "note": "Its own record lists a doubt.", "r²SCAN+rVV10": 4.82, "PBEsol": 4.21, "LDA": 4.16, "HSE06": 5.91, "dielectric-dependent hybrid": 6.48}], "agreement": {"margin": 0.02, "all methods": {"on_each_member's_sign": {"agree": 3, "disagree": 0}, "on_each_pair's_order": {"agree": 3, "disagree": 0}}, "PBEsol against r²SCAN+rVV10": {"on_each_member's_sign": {"agree": 3, "disagree": 0}, "on_each_pair's_order": {"agree": 3, "disagree": 0}, "mean_difference": -0.533, "mean_absolute_difference_as_percent_of_the_mean_size": 11.4, "mean_absolute_difference_in_changes_between_members_as_percent_of_their_mean_size": 24.0}, "LDA against r²SCAN+rVV10": {"on_each_member's_sign": {"agree": 3, "disagree": 0}, "on_each_pair's_order": {"agree": 3, "disagree": 0}, "mean_difference": -0.583, "mean_absolute_difference_as_percent_of_the_mean_size": 12.5, "mean_absolute_difference_in_changes_between_members_as_percent_of_their_mean_size": 21.9}, "HSE06 against r²SCAN+rVV10": {"on_each_member's_sign": {"agree": 3, "disagree": 0}, "on_each_pair's_order": {"agree": 3, "disagree": 0}, "mean_difference": 1.12, "mean_absolute_difference_as_percent_of_the_mean_size": 23.9, "mean_absolute_difference_in_changes_between_members_as_percent_of_their_mean_size": 6.3}, "dielectric-dependent hybrid against r²SCAN+rVV10": {"on_each_member's_sign": {"agree": 3, "disagree": 0}, "on_each_pair's_order": {"agree": 3, "disagree": 0}, "mean_difference": 1.65, "mean_absolute_difference_as_percent_of_the_mean_size": 35.3, "mean_absolute_difference_in_changes_between_members_as_percent_of_their_mean_size": 19.8}}}]}